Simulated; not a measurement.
{"formula": "Rb2Zn2O3", "space_group": "C2/m", "property": "spin–orbit splittings at the band edges", "method": {"name": "r²SCAN with spin–orbit coupling", "program": "dft", "known_error": "In our tests on 11 semiconductors with no atom heavier than tellurium, r²SCAN's split-off energies were typically 5% under the measured ones (in Carrier and Wei, arXiv:cond-mat/0403409), while its gaps are usually too narrow, and its spin splittings have had only one test against measurement (Sakano et al., arXiv:1205.3005)."}, "notes": ["The bands, and so the gap, were made self-consistent with spin–orbit coupling, with no atom moved.", "The crystal has an inversion, which with time reversal keeps every level twofold, so no band's spins are split.", "The remaining notes are on the crystal's structure and ground state.", "The gap of an oxide of Zn, Cd, In or tetravalent Sn in r²SCAN is often half the real one."], "caution": "The crystal's structure or ground state is in some doubt; see the notes after the results.", "values": {"r²SCAN_gap_without_the_coupling_eV": 2.01, "r²SCAN_gap_with_the_coupling_eV": 2.01, "valence_top_at": "Γ", "conduction_bottom_at": "Γ", "valence_spin_splitting_meV": 0, "valence_spin_splitting_coefficient_α_eV_Å": 0, "conduction_spin_splitting_meV": 0, "conduction_spin_splitting_coefficient_α_eV_Å": 0}, "structure": {"cell": {"a": 11.262, "b": 3.441, "c": 7.134, "beta": 123.92}, "sites": [["Rb", "4i", 0.4325, 0, 0.6532], ["Zn", "4i", 0.1907, 0, 0.0758], ["O", "2a", 0, 0, 0], ["O", "4i", 0.2009, 0, 0.7911]], "relaxed_in": "r²SCAN", "starting_structure": "a calculated one from the Alexandria database"}, "ground_state": {"method": "r²SCAN", "program": "dft", "energy_above_hull_meV_per_atom": 12, "magnetic_order": "none"}, "notes_on_the_results": {"notes": ["Without the coupling, neither edge is a threefold level that lies clear of the other bands, so no split-off energy is given.", "The remaining notes are on the crystal's structure and ground state.", "Learned potentials relaxed some other structures of this formula and put them higher, and DFT didn't calculate them, so one may still be lower."]}, "run_times": {"this_property": ["r²SCAN+SOC single point with band energies (7 atoms, 80 k-points, with a search for the band edges over many further k-points): 10 s on 16 vCPUs (Intel Xeon)."]}}